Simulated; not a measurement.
{"formula": "Ba2ScRuO6", "space_group": "Fm-3m", "property": "magnetocrystalline anisotropy and orbital moments", "method": {"name": "r²SCAN with spin–orbit coupling, in the projected form, by second variation", "program": "dft", "known_error": "On insulators with first-row d³ or high-spin d⁵ ions in our tests, it missed the measured anisotropy by up to 0.35 meV per magnetic atom. On eight of those in the DFT code, second variation missed by up to 0.13 meV, which was half of that crystal's measured value, and gave the wrong sign for one with a tiny anisotropy. r²SCAN has no unique form for spins that can tilt. On 60 random magnets with small cells, in the DFT code but with older PAW data and coarser k-meshes, the spin–orbit part in its multicollinear form, which we trust less, differed from the projected form's by a median of 21%, and had the other sign for 6. In the projected form, second variation came within 10% of self-consistent runs for 56 of the 58 of those that had both."}, "notes": ["These values belong to the calculated collinear order, which may well not be the real one, and another order would have others.", "With 4d and 5d ions we have set three insulators against measurements, whose sizes are uncertain by a factor of two or three. For SrRu₂O₆ and NaOsO₃ r²SCAN gave the measured easy axis, but a smaller size, by up to about five times, or fifteen with canting left out. For (NH₄)₂ReF₆, with rubidium standing in for its ammonium, it gave about twice the size that a powder's susceptibility suggests, and the other sign.", "The anisotropy is for 0 K, and includes the dipolar energy. We haven't tested the orbital moments against measurements.", "The remaining notes are on the crystal's structure and ground state.", "r²SCAN can choose the wrong magnetic order, or give one to a crystal that really has none."], "caution": "Some of these results are doubtful; see the notes after them.", "values": {"anisotropy_constant_MJ_per_m3": 0.16, "anisotropy_energy_meV_per_magnetic_atom": 0.14, "easy_axis": "c", "direction_is_clear_of_the_known_error": false, "orbital_moments_μB": {"spins along c": {"Ru": -0.014, "O": 0.004}, "spins along a": {"Ru": -0.013, "O": 0.004}}}, "structure": {"cell": {"a": 8.138}, "sites": [["Ba", "8c", 0.25, 0.25, 0.25], ["Sc", "4a", 0, 0, 0], ["Ru", "4b", 0.5, 0.5, 0.5], ["O", "24e", 0.2587, 0, 0]], "relaxed_in": "r²SCAN", "starting_structure": "a calculated one from the Alexandria database"}, "ground_state": {"method": "r²SCAN", "program": "dft", "energy_above_hull_meV_per_atom": 0, "magnetic_order": "antiferromagnetic"}, "notes_on_the_results": {"notes": ["In the calculated order, spins are opposed in 2/3 of the Ru–Ru pairs at 5.75 Å and in none at 8.14 Å. The real crystal's pattern can be another.", "Spin–orbit coupling is added to the collinear state by second variation. In r²SCAN the spin moments within atomic spheres are Ru ±1.53, O ±0.12 μB. Without spin–orbit coupling, and on a rough k-mesh, the gap is about 0.8 eV.", "The easy axis comes out as c. Spins at right angles to it, along a, cost 0.137 meV per magnetic atom more, so K = 0.163 MJ/m³. In our tests on insulators semilocal functionals have missed by as much as this K, so which direction is easiest is in some doubt. The order has less symmetry than the crystal, and this is for the domain whose spins are reversed by the shortest step along [011] and kept by that along [110].", "In meV per magnetic atom, the energy along a less that along c is made of +0.149 from spin–orbit coupling in second variation and −0.012 from the dipolar fields between the atoms (without a sample's shape). Half the change in each element's spin–orbit energy is Ba −0.016, Sc +0.001, Ru +0.154, O +0.007. That splits what two elements cause together equally between them, and would add up to the first part if second order were exact.", "Orbital moments are means over a site's atoms, projected on orthogonalised (Löwdin) atomic orbitals, in second variation, and positive where parallel to the atom's spin.", "The dipolar part is summed over the spin density of the run without spin–orbit coupling. It leaves out each atom's field on itself, taking an atom to be all the points that lie nearest to it.", "In its projected form, r²SCAN sees the spin density only along the direction that is being tested, so a tilt of the spins away from that direction has no exchange field.", "The finest k-mesh has 512 points, with a smearing of 0.05 eV. The directions are compared by their free energies at that smearing. The PAW data and the cutoff, of 594 eV, are the defaults of the DFT code.", "The remaining notes are on the crystal's structure and ground state.", "Without a U, the gap in r²SCAN of a compound with moments on an open d shell can be several times too narrow.", "The ground state leaves out spin–orbit coupling, which is strong on Ru, and can change or remove the moments, and with them the order and any gap."]}, "run_times": {"this_property": ["r²SCAN single point (20 atoms, 64 k-points, spin-polarised): 65 s on 4 vCPUs (Intel Xeon).", "NumPy and SciPy, dipolar sum over the spin density: 50 s on 4 vCPUs (Intel Xeon).", "r²SCAN single point with force-theorem magnetic anisotropy, continued from the converged state, 2 runs (20 atoms, 64 k-points, spin-polarised): 3.5 min and 10 min (512-point k-mesh for the non-self-consistent bands) on 4 vCPUs (Intel Xeon).", "Together these used 63 vCPU-minutes."]}}